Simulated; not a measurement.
{"formula": "Ba3Ga3NbSi2O14", "space_group": "P321", "property": "Raman spectrum", "method": {"name": "harmonic modes at Γ, from force constants, Born charges and Raman tensors by perturbation theory in r²SCAN, with Placzek's formula for a powder's areas at 532 nm and 300 K, off resonance", "program": "The DFT code, with our own scripts for the modes, their symmetries and their areas", "known_error": "In our tests on 40 insulators, half of 110 measured Raman lines were met within 1.4%, and nine in ten within 7%; the line of largest area was the one that is measured strongest in 8 of 10 crystals (whose spectra we took from memory), and no efficiency was set against a measured one."}, "notes": ["Strongest means of largest area. Widths aren't calculated, and a narrow line may stand taller.", "Only a few kinds of bond are examined in naming a mode's motion, so it may also stretch others.", "Stability away from Γ wasn't calculated.", "The remaining notes are on the crystal's structure and ground state.", "In a wide-gap oxide of Ti, V, Nb, Ta, Mo or W, the gap in r²SCAN is typically 0 to 15% below the measured edge of absorption, by our tests."], "caution": "Some of these results are doubtful; see the notes after them.", "structure": {"cell": {"a": 8.537, "c": 5.2}, "sites": [["Ba", "3e", 0.4305, 0, 0], ["Ga", "3f", 0.7438, 0, 0.5], ["Nb", "1a", 0, 0, 0], ["Si", "2d", "1/3", "2/3", 0.4805], ["O", "2d", "1/3", "2/3", 0.7872], ["O", "6g", 0.1096, 0.8925, 0.7737], ["O", "6g", 0.1758, 0.701, 0.3549]], "relaxed_in": "r²SCAN", "starting_structure": "a calculated one from the Materials Project"}, "values": {"lines_allowed_by_symmetry": 32, "strongest_line_cm-1": 501, "strongest_line_percent_of_area": 20, "strongest_line_efficiency_1e-9_per_cm_per_sr": 48, "total_efficiency_1e-9_per_cm_per_sr": 240, "lines": [{"frequency_cm-1": 89, "symmetry": "E", "area_percent_of_strongest": "<1", "kinetic_energy_and_motion": "Ba 81%"}, {"frequency_cm-1": 94, "symmetry": "E", "area_percent_of_strongest": 11, "kinetic_energy_and_motion": "Ba 96%"}, {"frequency_cm-1": 97, "symmetry": "A1", "area_percent_of_strongest": 13, "kinetic_energy_and_motion": "Ba 92%"}, {"frequency_cm-1": 106, "symmetry": "E", "area_percent_of_strongest": 4, "kinetic_energy_and_motion": "O 37%, Ga 35%, Ba 24%"}, {"frequency_cm-1": 130, "symmetry": "E", "area_percent_of_strongest": 4, "kinetic_energy_and_motion": "Ba 35%, Ga 32%, O 26%"}, {"frequency_cm-1": 161, "symmetry": "E", "area_percent_of_strongest": 23, "kinetic_energy_and_motion": "O 41%, Nb 30%, Ga 22%"}, {"frequency_cm-1": 173, "symmetry": "E", "area_percent_of_strongest": 19, "kinetic_energy_and_motion": "O 48%, Ga 39%"}, {"frequency_cm-1": 189, "symmetry": "A1", "area_percent_of_strongest": "<1", "kinetic_energy_and_motion": "O 47%, Ga 47%"}, {"frequency_cm-1": 196, "symmetry": "E", "area_percent_of_strongest": 7, "kinetic_energy_and_motion": "O 74%"}, {"frequency_cm-1": 202, "symmetry": "A1", "area_percent_of_strongest": 15, "kinetic_energy_and_motion": "O 69%, Si 28%; shifts SiO₄ groups"}, {"frequency_cm-1": 226, "symmetry": "E", "area_percent_of_strongest": 9, "kinetic_energy_and_motion": "O 67%, Ga 23%"}, {"frequency_cm-1": 228, "symmetry": "A1", "area_percent_of_strongest": 28, "kinetic_energy_and_motion": "O 84%"}, {"frequency_cm-1": 252, "symmetry": "E", "area_percent_of_strongest": 20, "kinetic_energy_and_motion": "O 51%, Ga 39%"}, {"frequency_cm-1": 287, "symmetry": "E", "area_percent_of_strongest": 17, "kinetic_energy_and_motion": "O 89%"}, {"frequency_cm-1": 314, "symmetry": "E", "area_percent_of_strongest": 5, "kinetic_energy_and_motion": "O 70%, Nb 22%"}, {"frequency_cm-1": 317, "symmetry": "E", "area_percent_of_strongest": 14, "kinetic_energy_and_motion": "O 84%"}, {"frequency_cm-1": 327, "symmetry": "A1", "area_percent_of_strongest": 19, "kinetic_energy_and_motion": "O 67%, Ga 30%"}, {"frequency_cm-1": 398, "symmetry": "E", "area_percent_of_strongest": 40, "kinetic_energy_and_motion": "O 95%"}, {"frequency_cm-1": 419, "symmetry": "E", "area_percent_of_strongest": 5, "kinetic_energy_and_motion": "O 86%; bends SiO₄ groups"}, {"frequency_cm-1": 458, "symmetry": "E", "area_percent_of_strongest": 6, "kinetic_energy_and_motion": "O 92%; bends SiO₄ groups"}, {"frequency_cm-1": 482, "symmetry": "E", "area_percent_of_strongest": 4, "kinetic_energy_and_motion": "O 77%"}, {"frequency_cm-1": 501, "symmetry": "A1", "area_percent_of_strongest": 100, "kinetic_energy_and_motion": "O 99%"}, {"frequency_cm-1": 523, "symmetry": "E", "area_percent_of_strongest": 1, "kinetic_energy_and_motion": "O 54%, Si 36%; bends SiO₄ groups"}, {"frequency_cm-1": 563, "symmetry": "E", "area_percent_of_strongest": 3, "kinetic_energy_and_motion": "O 65%, Si 22%; bends SiO₄ groups"}, {"frequency_cm-1": 577, "symmetry": "A1", "area_percent_of_strongest": 68, "kinetic_energy_and_motion": "O 77%, Si 20%; bends SiO₄ groups"}, {"frequency_cm-1": 665, "symmetry": "E", "area_percent_of_strongest": 2, "kinetic_energy_and_motion": "O 93%; stretches Ga–O"}, {"frequency_cm-1": 677, "symmetry": "E", "area_percent_of_strongest": 35, "kinetic_energy_and_motion": "O 90%; stretches Ga–O"}, {"frequency_cm-1": 803, "symmetry": "A1", "area_percent_of_strongest": 12, "kinetic_energy_and_motion": "O 98%; stretches Ga–O"}, {"frequency_cm-1": 870, "symmetry": "E", "area_percent_of_strongest": "<1", "kinetic_energy_and_motion": "O 64%, Si 36%; stretches Si–O antisymmetrically"}, {"frequency_cm-1": 894, "symmetry": "A1", "area_percent_of_strongest": 7, "kinetic_energy_and_motion": "O 99%; stretches Si–O symmetrically"}, {"frequency_cm-1": 929, "symmetry": "E", "area_percent_of_strongest": "<1", "kinetic_energy_and_motion": "O 68%, Si 32%; stretches Si–O antisymmetrically"}, {"frequency_cm-1": 998, "symmetry": "A1", "area_percent_of_strongest": 10, "kinetic_energy_and_motion": "O 57%, Si 43%; stretches Si–O antisymmetrically"}], "optical_modes_by_where_symmetry_allows_them": {"Raman": "10A1", "infrared": "12A2", "Raman and infrared": "22E"}, "mean_electronic_permittivity": 3.38}, "ground_state": {"method": "r²SCAN", "program": "dft", "energy_above_hull_meV_per_atom": 0, "magnetic_order": "none"}, "notes_on_the_results": {"notes": ["The line at 577 cm⁻¹ is 68% as strong as the strongest, so the calculation's error could make them change places.", "In the vibration at 501 cm⁻¹, with the largest move of an atom taken as 0.1 Å, the first-order changes of length include −0.01 to +0.05 Å for Ga–O (1.82 to 1.87 Å long, and changing most at 1.82), +0.04 Å for Nb–O (1.99 Å long) and −0.10 to 0.00 Å for Ba–O (2.69 to 3.02 Å long, and changing most at 2.69).", "Polar modes are given at their transverse frequencies, with only the Raman area that is scattered within about 15 cm⁻¹ of those. Their longitudinal and oblique waves scatter at other frequencies, up to 1028 cm⁻¹, and are left out of the lines, the total and the shares."]}, "run_times": {"this_property": ["r²SCAN DFPT Γ-point phonons, permittivity and Born charges with their ground state (23 atoms, 36 k-points, further k-points of its own for the field's response): 99 s on 16 vCPUs (Intel Xeon).", "r²SCAN DFPT Raman tensors and χ⁽²⁾ with their ground state (23 atoms, 12 k-points, 36-point k-mesh for the density and further k-points of its own for the field's response): 1.9 min on 16 vCPUs (AMD EPYC).", "Together these used 57 vCPU-minutes."]}}